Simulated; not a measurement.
{"formula": "Sr6Mg23", "space_group": "Fm-3m", "property": "surface energy and work function", "of": {"face": "(1 1 1)", "terminations": ["Mg, with 3 Mg at 1.15 Å beneath it as cut", "3 Mg, with 3 Sr at 0.28 Å beneath it as cut"]}, "method": {"name": "r²SCAN on a slab", "program": "dft", "known_error": "In our r²SCAN tests, work functions were 0.2 eV too low on average and up to 0.7 (37 faces of 16 crystals), and five elements' mean surface energies within 21% of measurement; compounds' are untested."}, "notes": ["The surface stress is rough: in our test on one face of a metal, it went from 0.8 to 1.9 N/m with the mesh and the thickness.", "The cut breaks 16.7 Mg–Mg (3.05 to 3.64 Å), 15.6 Sr–Mg (3.61 to 3.78 Å) and 6.2 Sr–Sr (4.37 Å) bonds per nm², for the two new faces together.", "The slab's two sides differ, so its energy and stress are their means, and any pair of numbers is in the order of the terminations.", "The slab is bare and stoichiometric. A learned potential (PET-OMat) chose its cut and starting positions, from which r²SCAN relaxed it, with its middle held. A reconstruction may have been missed, and no other thickness was tried."], "caution": "The crystal's structure or ground state is in some doubt; see the notes after the results.", "structure": {"cell": {"a": 14.894}, "sites": [["Sr", "24e", 0.2925, 0, 0], ["Mg", "4a", 0, 0, 0], ["Mg", "24d", 0, 0.25, 0.25], ["Mg", "32f", 0.1223, 0.1223, 0.1223], ["Mg", "32f", 0.3248, 0.3248, 0.3248]], "relaxed_in": "r²SCAN", "starting_structure": "a measured one from the Crystallography Open Database", "slab": {"atoms": 58, "thickness_A": 17.2, "surface_cell": {"a": 10.53, "b": 10.53, "gamma": 120.0}}}, "values": {"mean_surface_energy_J_per_m2": 0.68, "work_function_eV": [3.41, 2.96], "mean_tensile_surface_stress_averaged_over_directions_N_per_m": 0.4, "outer_atoms_move_out_from_slab_middle_A": [{"Mg": -0.31}, {"Mg": -0.02}]}, "ground_state": {"method": "r²SCAN", "program": "dft", "energy_above_hull_meV_per_atom": 0, "magnetic_order": "none"}, "notes_on_the_results": {"notes": ["Another cut of this face gives 0.7 J/m², as the mean of its two sides.", "The remaining notes are on the crystal's structure and ground state.", "The crystal's relaxation moved far from the starting structure."]}, "run_times": {"this_property": ["The learned potential PET-OMat, first guess at the structure, which DFT may not use (29 atoms): 7 s on 4 vCPUs (Intel Xeon).", "The learned potential PET-OMat, screening and relaxations of candidate slabs, 4 runs: from 37 s (at most 112 atoms, 1 face) to 2.1 min (at most 200 atoms, 4 faces) on 16 vCPUs (AMD EPYC), summing to 5.1 min.", "r²SCAN relaxation in a fixed cell, 2 runs (58 atoms, 16 k-points, cell with vacuum): 5 s (5 steps) and 6 s (4 steps) on one H100 GPU.", "r²SCAN relaxation in a fixed cell, 5 runs (58 atoms, cell with vacuum): from 26 s (16 k-points, 4 steps) to 89 s (12 k-points, 4 steps) on 16 vCPUs, summing to 6.0 min.", "r²SCAN single point, 6 runs: from 2.0 min (58 atoms, 36 k-points, cell with vacuum) to 5.1 min (29 atoms, 312 k-points) on 4 vCPUs, summing to 23 min.", "r²SCAN single point, 4 runs (58 atoms, cell with vacuum): from 74 s (36 k-points) to 99 s (24 k-points) on 16 vCPUs (AMD EPYC), summing to 5.5 min.", "Together these used 6.0 vCPU-hours and 11 s of an H100.", "These runs were for 7 cuts of its faces together."]}}